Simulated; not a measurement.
{"formula": "Zr2Co2Cu", "space_group": "Immm", "property": "relaxed structure and formation energy", "method": {"name": "r²SCAN", "program": "dft", "known_error": "On magnetic metals in our tests, it missed measured formation enthalpies by 0.08 eV per atom and volumes by 2% on average. Its competing phases and elements may have used any of our builds. Put on one zero, their energies agreed within 0.13 meV per atom in nine of ten, but about one magnetic run in fifty ended in another state."}, "notes": ["A learned potential took the relaxation's first steps, and DFT finished it. No distortion of lower symmetry was looked for, except any that an order of spins or orbitals brings, so the crystal may be unstable against one.", "The hull is built from a list of measured and predicted phases of these elements, in the same method. Most of those were relaxed by a learned potential and then loosely by DFT, which in a few left the potential's cell as it was.", "In our tests the cohesive energies of 22 transition metals missed by 0.4 eV per atom on average, and a compound carries its elements' errors in proportion.", "The states at the Fermi level are averaged over about 0.1 eV.", "The formation energy is relative to ω-Zr (lower in r²SCAN than its usual form), ferromagnetic fcc Co (lower in r²SCAN than its usual form) and fcc Cu.", "Our list of phases has no other structure of this formula, so none was compared.", "r²SCAN puts the magnetic metals Cr, Fe and Co too low in energy beside many of their compounds, so one that has been made can seem unstable, most of all where that element is among its competing phases. In our tests, the formation energies of CoSb, Co₂P, Zr₂Co, HfCo₂, FeGe, FeSi and Cr₃Si lay about 0.1 to 0.2 eV per atom above measured ones, but those of Pt's alloys with Cr or Fe (CrPt₃, FePt, FePt₃ and Fe₃Pt) lay about as far below.", "r²SCAN can give a metal moments that are too large, or that the real one lacks, and can choose the wrong order."], "values": {"formation_energy_eV_per_atom": -0.19, "energy_above_hull_meV_per_atom": 87, "cohesive_energy_eV_per_atom": 5.14, "band_gap_eV": 0.0, "states_at_fermi_level_per_eV_per_atom": 0.8, "unenhanced_sommerfeld_coefficient_mJ_per_K2_per_mol_of_atoms": 1.9, "density_g_per_cm3": 7.82, "volume_Å3_per_atom": 15.45, "magnetic_order": "antiferromagnetic", "kind_of_order_is_decided_in_this_method": true, "net_moment_μB_per_formula_unit": 0.0, "dimensions_of_bonding": 3, "is_polar": false, "nearest_neighbours_Å": {"Co–Co": 2.22, "Co–Cu": 2.49, "Zr–Co": 2.59}, "neighbours": {"Zr": "6 Co (2 at 2.59 and 4 at 2.80 Å), 4 Cu (2 at 2.96 and 2 at 3.00 Å) and 5 Zr (1 at 3.14 and 4 at 3.32 Å)", "Co": "1 Co at 2.22 Å, 2 Cu at 2.49 Å and 6 Zr (2 at 2.59 and 4 at 2.80 Å)", "Cu": "4 Co at 2.49 Å and 8 Zr (4 at 2.96 and 4 at 3.00 Å)"}, "lowest_mixture_of_other_formulas": [{"formula": "ZrCo", "space_group": "Pm-3m", "share_of_atoms": 0.643, "formation_energy_eV_per_atom": -0.318, "structure_is_from": "the Materials Project"}, {"formula": "Zr2Co3Cu4", "space_group": "Fmmm", "share_of_atoms": 0.235, "formation_energy_eV_per_atom": -0.216, "structure_is_by_analogy": true}, {"formula": "Zr14Cu51", "space_group": "P-6", "share_of_atoms": 0.121, "formation_energy_eV_per_atom": -0.176, "structure_is_from": "the Materials Project"}], "energy_above_that_mixture_meV_per_atom": 87}, "structure": {"cell": {"a": 4.065, "b": 5.109, "c": 7.441}, "sites": [["Zr", "4i", 0, 0, 0.2892], ["Co", "4g", 0, 0.2824, 0], ["Cu", "2b", 0, 0.5, 0.5]], "relaxed_in": "r²SCAN", "before_relaxation": {"source": "a calculated one from the Alexandria database", "space_group": "Immm", "cell": {"a": 4.016, "b": 5.19, "c": 7.49}, "sites": [["Zr", "4i", 0, 0, 0.2901], ["Co", "4g", 0, 0.2806, 0], ["Cu", "2b", 0, 0.5, 0.5]]}}, "notes_on_the_results": {"notes": ["The relaxed crystal is itself among the listed phases, one from Alexandria."]}, "run_times": {"relaxation_and_ground_state": ["The learned potential PET-OMat, first guess at the structure, which DFT may not use (5 atoms): 6 s on 4 vCPUs (AMD EPYC).", "r²SCAN single point, 10 runs: from 6 s (5 atoms, 144 k-points, spin-polarised) to 59 s (10 atoms, 288 k-points, spin-polarised, light settings) on 4 vCPUs, summing to 5.5 min.", "r²SCAN relaxation (5 atoms, 576 k-points, spin-polarised, 6 steps): 14 s on 16 vCPUs (AMD EPYC).", "r²SCAN relaxation (10 atoms, 576 k-points, spin-polarised, 5 steps): 77 s on 4 vCPUs (Intel Xeon 6975P-C).", "r²SCAN single point, 5 runs (spin-polarised, light settings): from 48 s to 8.0 min (both of those: 10 atoms, 288 k-points) on 4 vCPUs, summing to 14 min.", "r²SCAN single point with band energies (10 atoms, 576 k-points, bands at 250 k-points, spin-polarised): 1.9 min on 4 vCPUs (Intel Xeon 6975P-C).", "Together these used 94 vCPU-minutes."]}}